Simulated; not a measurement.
{"formula": "MoIr2Zn", "space_group": "P4/mmm", "property": "electric field gradients and quadrupole couplings", "method": {"name": "r²SCAN", "program": "dft", "known_error": "These runs use's own PAW data, which differ from the ground state's."}, "notes": ["The gradients are for atoms at rest. Vzz is the tensor's principal value of largest size. A coupling is the size of eQVzz/h, for the isotope's tabulated quadrupole moment Q (Stone, IAEA, INDC(NDS)-0833, 2021).", "Spin–orbit coupling is left out, which can move the gradients at and beside Ir. In our tests it moved some heavy elements' by next to nothing, and Bi's in Bi₂Se₃ by over half."], "caution": "Some of these results are doubtful; see the notes after them.", "values": {"sites": {"Mo": {"Vzz_1e21_V_per_m2": 0.74, "asymmetry": 0.0, "isotope": "95Mo", "quadrupole_coupling_size_MHz": 0.396, "highest_NQR_line_MHz": 0.119}, "Ir": {"Vzz_1e21_V_per_m2": 15.6, "asymmetry": 0.0, "Vzz_axis": "along c", "isotope": "191Ir", "quadrupole_coupling_size_MHz": 308, "highest_NQR_line_MHz": 154}, "Zn": {"Vzz_1e21_V_per_m2": -0.72, "asymmetry": 0.0, "isotope": "67Zn", "quadrupole_coupling_size_MHz": 2.13, "highest_NQR_line_MHz": 0.638}}}, "structure": {"cell": {"a": 2.816, "c": 7.167}, "sites": [["Mo", "1a", 0, 0, 0], ["Ir", "2h", 0.5, 0.5, 0.254], ["Zn", "1b", 0, 0, 0.5]], "relaxed_in": "r²SCAN", "starting_structure": "a calculated one from the Alexandria database"}, "ground_state": {"method": "r²SCAN", "program": "dft", "energy_above_hull_meV_per_atom": 6, "magnetic_order": "none"}, "notes_on_the_results": {"notes": ["By Löwdin's projections in the DFT code, Ir's d orbitals hold 8.09 electrons, and dxy + dx²−y² − (dxz + dyz)/2 − dz² is −0.03, with z along the axis of Vzz. These counts move charge from anions to cations, so they compare only between sites with like neighbours, and to about 0.03 electron. A positive imbalance makes Vzz more positive, but uneven p orbitals, which aren't counted, often outweigh it.", "The gradient at Ir is less sure than the known error says.", "At Mo and Zn, a coarser mesh of k-points may change the gradient by up to a quarter, or by 0.04 × 10²¹ V/m² where it is small."]}, "run_times": {"this_property": ["r²SCAN single point with electric field gradients (4 atoms, 17,248 k-points): 53 s on 4 vCPUs (Intel Xeon).", "r²SCAN single point with electric field gradients on a coarser k-mesh as a check (4 atoms, 7,056 k-points): 28 s on 4 vCPUs (Intel Xeon).", "r²SCAN single point (4 atoms, 3,888 k-points): 27 s on 4 vCPUs (AMD EPYC).", "Together these used 7.2 vCPU-minutes."]}}